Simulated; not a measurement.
{"formula": "Sr2Pd5Zn4", "space_group": "Fmmm", "property": "electric field gradients and quadrupole couplings", "method": {"name": "r²SCAN", "program": "our DFT code", "known_error": "In our tests on 74 crystals, 83 quadrupole couplings of various elements lay typically 10% from the measured ones, and within 25% four times in five, though small ones can be far off."}, "notes": ["The gradients are for atoms at rest. Vzz is the tensor's principal value of largest size. A coupling is the size of eQVzz/h, for the isotope's tabulated quadrupole moment Q (Stone, IAEA, INDC(NDS)-0833, 2021). A site's number counts its element's sites in the structure's order."], "caution": "Some of these results are doubtful; see the notes after them.", "structure": {"cell": {"a": 5.759, "b": 9.778, "c": 15.22}, "sites": [["Sr", "8i", 0, 0, 0.3673], ["Pd", "4a", 0, 0, 0], ["Pd", "8e", 0.25, 0.25, 0], ["Pd", "8f", 0.25, 0.25, 0.25], ["Zn", "16m", 0, 0.1611, 0.1283]], "relaxed_in": "r²SCAN", "starting_structure": "a calculated one from the Alexandria database"}, "values": {"sites": {"Sr": {"Vzz_1e21_V_per_m2": -3.51, "asymmetry": 0.52, "isotope": "87Sr", "quadrupole_coupling_size_MHz": 25.9, "highest_NQR_line_MHz": 4.21}, "Pd1": {"Vzz_1e21_V_per_m2": -9.14, "asymmetry": 0.03, "isotope": "105Pd", "quadrupole_coupling_size_MHz": 146, "highest_NQR_line_MHz": 43.8}, "Pd2": {"Vzz_1e21_V_per_m2": -10.3, "asymmetry": 0.21, "isotope": "105Pd", "quadrupole_coupling_size_MHz": 164, "highest_NQR_line_MHz": 48.7}, "Pd3": {"Vzz_1e21_V_per_m2": -11.1, "asymmetry": 0.33, "isotope": "105Pd", "quadrupole_coupling_size_MHz": 177, "highest_NQR_line_MHz": 52.0}, "Zn": {"Vzz_1e21_V_per_m2": -7.44, "asymmetry": 0.34, "Vzz_axis": "at 36° to its shortest bond (to Pd)", "isotope": "67Zn", "quadrupole_coupling_size_MHz": 22.0, "highest_NQR_line_MHz": 6.45}}}, "ground_state": {"method": "r²SCAN", "program": "our DFT code", "energy_above_hull_meV_per_atom": 34, "magnetic_order": "none"}, "notes_on_the_results": {"notes": ["The gradient at Pd1, Pd2 and Pd3 is what is left of large parts that cancel. In our repeats of gradients over 0.3 × 10²¹ V/m² that passed our other checks, our DFT code's and VASP's sizes differed by over a quarter at 3 of 36 sites of Pd and 12 of 55 of Pt.", "At Sr, Pd1, Pd2 and Pd3, a coarser mesh of k-points may change the gradient by up to a quarter, or by 0.04 × 10²¹ V/m² where it is small."]}, "run_times": {"this_property": ["Our DFT code, r²SCAN single point with electric field gradients (11 atoms, 980 k-points): 22 s on 16 vCPUs (AMD EPYC).", "Our DFT code, r²SCAN single point with electric field gradients (11 atoms, 448 k-points): 40 s on 4 vCPUs (AMD EPYC).", "Together these used 8.5 vCPU-minutes."]}}